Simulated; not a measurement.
{"formula": "Lu2TiO5", "space_group": "Pnma", "property": "Bader charges", "method": {"name": "r²SCAN, with Bader's analysis of the density", "program": "our DFT code", "known_error": "In our tests on over 100 crystals, our DFT code's and VASP's mean charges of an element differed by 0.01 e in the median, and by about 0.3 e at most, in perchlorates, where our DFT code's match a calculation with all the electrons."}, "notes": ["Sites are numbered by element in the order of the structure's list, and are given only where an element's atoms differ by 0.05 e or more.", "A Bader charge is not an oxidation state: in a salt it's usually smaller, and in an alloy it also counts how the atoms share the space.", "Our own script averages the atoms' charges, and gives any maximum of the density on a bond between two like atoms of a non-metal or metalloid to those atoms.", "The remaining notes are on the crystal's structure and ground state.", "In a wide-gap oxide of Ti, V, Nb, Ta, Mo or W, the gap in r²SCAN is typically 0 to 15% below the measured edge of absorption, by our tests."], "caution": "The crystal's structure or ground state is in some doubt; see the notes after the results.", "structure": {"cell": {"a": 10.167, "b": 3.612, "c": 11.136}, "sites": [["Lu", "4c", 0.1203, 0.25, 0.2249], ["Lu", "4c", 0.1354, 0.25, 0.556], ["Ti", "4c", 0.1692, 0.25, 0.883], ["O", "4c", 0.2246, 0.25, 0.0458], ["O", "4c", 0.2504, 0.25, 0.7295], ["O", "4c", 0.2635, 0.25, 0.3856], ["O", "4c", 0.4947, 0.25, 0.106], ["O", "4c", 0.4991, 0.25, 0.6523]], "relaxed_in": "r²SCAN", "starting_structure": "a calculated one from the Materials Project"}, "values": {"mean_charges_e": {"Lu": 2.23, "Ti": 2.28, "O": -1.35}, "charges_of_unlike_sites_e": {"O1": -1.35, "O2": -1.34, "O3": -1.31, "O4": -1.47, "O5": -1.28}, "mean_basin_volumes_Å3": {"Lu": 11.9, "Ti": 7.6, "O": 14.2}}, "ground_state": {"method": "r²SCAN", "program": "our DFT code", "energy_above_hull_meV_per_atom": 0, "magnetic_order": "none"}, "notes_on_the_results": {"notes": ["The remaining notes are on the crystal's structure and ground state.", "Learned potentials relaxed some other structures of this formula and put them higher, and DFT didn't calculate them, so one may still be lower."]}, "run_times": {"this_property": ["Our DFT code, r²SCAN single point with Bader charges (32 atoms, 96 k-points): 29 s on 16 vCPUs (AMD EPYC)."]}}